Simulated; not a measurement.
{"subject": "Segregation of F as an interstitial to the (103)[010] symmetric tilt boundary of MoSi2 (C11b)", "series": ["Guests as interstitials at the (103)[010] symmetric tilt boundary of MoSi2 (C11b), in which the guest changes", "F as an interstitial at the grain boundaries of MoSi2 (C11b), in which the boundary changes"], "method": "Plane-wave PAW r²SCAN, at a cutoff of 570 eV, with no spin–orbit coupling, zero-point energy or entropy. The periodic cell has 180 sites and one guest for every 0.99 nm² of the boundary, 10.1 Å from its images. Its size is fixed, and its second boundary, whose atoms are held, is 12.1 Å away. The learned potential PET-MAD proposed forms at the boundary from 66 starts. r²SCAN relaxed 6 of those forms, mostly the likeliest to be lowest. The perfect crystal, in a cell of 81 sites, was searched likewise. Throughout, the perfect crystal included, the guest is an added atom. It may prefer another sort of site, which isn't compared here. A guest beside a vacancy wasn't tried, and a large one may lie lower there. Relaxations ran to 0.015 eV/Å, looser than the program's default, on 4 k-points with a Gaussian smearing of 0.25 eV. Each energy is a single point on 24 k-points, at a smearing of 0.15 eV, with a search for lower electronic states, extrapolated to no smearing. In those the program solves a few k-points and interpolates to the rest, which isn't its default, and the search's trials take a coarser mesh. The other cells' meshes are about as dense. The other methods are such single points on r²SCAN's lowest structures, scaled to their own volume of MoSi2: PBEsol (510 eV, lengths × 0.9978) and RPBE (510 eV, lengths × 1.0101). Neighbours are an element's atoms up to 1.25 times as far as its nearest. A segregation energy is a form's energy less that of the guest's lowest form in the perfect crystal, so a negative one means that the boundary binds it. The perfect crystal's lowest form was also relaxed in r²SCAN in a cell of 432 sites. That changes its lowest energy by -0.17 eV in r²SCAN, -0.16 eV in PBEsol and -0.16 eV in RPBE, and the segregation energies count from there. Whether the guest would dissolve or precipitate isn't tested.", "known_errors": "In our tests on 6 cases in conducting compounds, twice the area moved the lowest segregation energy by 0.03 eV on average (3% of the mean size, and at most 0.05 eV), and the change in the work of separation by 0.02 eV on average (2% of the mean size, and at most 0.03 eV). Harder searches on other potentials found a form over 0.05 eV lower, in the bulk or at the boundary, in 1 of 20 random cases, and on the faces in 1 of 20. The wider cells were of NiAl, RuAl and TiN, the searches were in those, ZrN and TaN, and neither had a silicide or an antisite. An added guest in a conducting compound has many forms. In MoSi2 and WSi2 a defect's energy can converge slowly with the cell's size. So a weak binding's sign may differ at a lower coverage. ", "lab_check": "Too few measurements could be compared to pass or fail our segregation energies in conducting compounds. Against the only one, a loosely measured free energy in NiAl, r²SCAN bound the guest too strongly, by 438% of the measured size.", "clean_boundary": {"method": "r²SCAN", "crystal": "C11b", "disorientation_deg": 78.4, "energy_J_m2": 0.788, "excess_volume_A": -0.0, "work_of_separation_J_m2": 4.03, "roomiest_hole_radius_A": 1.75, "roomiest_hole_radius_in_the_bulk_A": 1.73, "repeat_in_coincidence_cells": 1, "found_by": "A search of 3,470 trials on interatomic potentials, ranked by the learned PET-MAD, varied the grains' slide, the boundary's number of atoms and its repeat, at the crystal's composition. r²SCAN relaxed the lowest candidates, and this is the lowest of those that ended soundly, or the simplest that ties with it."}, "in_the_perfect_crystal": [{"form": "interstitial", "r²SCAN": {"nearest_site_of_the_clean_cell_A": 0.96, "guest_to_neighbours_A": {"Si": [1.57], "Mo": [1.97]}, "guest_Voronoi_volume_A3": 10.6, "largest_move_of_the_host_A": 0.62, "guest_Bader_charge_e": -0.98}}, {"form": "interstitial", "r²SCAN": {"nearest_site_of_the_clean_cell_A": 1.03, "guest_to_neighbours_A": {"Si": [1.68], "Mo": [2.13, 2.13]}, "guest_Voronoi_volume_A3": 10.2, "largest_move_of_the_host_A": 0.65, "guest_Bader_charge_e": -0.97, "above_the_lowest_eV": 0.08}}], "at_the_boundary": [{"form": "interstitial, 0.7 Å from the plane", "such_places_per_nm2": 10.09, "r²SCAN": {"nearest_site_of_the_clean_cell_A": 0.83, "guest_to_neighbours_A": {"Si": [1.63], "Mo": [2.05]}, "guest_Voronoi_volume_A3": 11.0, "largest_move_of_the_host_A": 0.8, "guest_Bader_charge_e": -0.98, "segregation_energy_eV": -1.45}}, {"form": "interstitial, 0.8 Å from the plane", "such_places_per_nm2": 10.09, "r²SCAN": {"nearest_site_of_the_clean_cell_A": 1.1, "guest_to_neighbours_A": {"Si": [1.63], "Mo": [2.22, 2.22]}, "guest_Voronoi_volume_A3": 10.2, "largest_move_of_the_host_A": 0.55, "guest_Bader_charge_e": -0.98, "segregation_energy_eV": -0.78}}, {"form": "interstitial, 3.4 Å from the plane", "such_places_per_nm2": 10.09, "r²SCAN": {"nearest_site_of_the_clean_cell_A": 1.35, "guest_to_neighbours_A": {"Si": [1.69], "Mo": [2.09]}, "guest_Voronoi_volume_A3": 11.0, "largest_move_of_the_host_A": 0.68, "guest_Bader_charge_e": -0.98, "segregation_energy_eV": -0.66}}, {"form": "interstitial, 2.7 Å from the plane", "such_places_per_nm2": 10.09, "r²SCAN": {"nearest_site_of_the_clean_cell_A": 0.9, "guest_to_neighbours_A": {"Si": [1.58], "Mo": [1.99]}, "guest_Voronoi_volume_A3": 10.8, "largest_move_of_the_host_A": 0.68, "guest_Bader_charge_e": -0.98, "segregation_energy_eV": -0.07}}, {"form": "interstitial, 3.6 Å from the plane", "such_places_per_nm2": 10.09, "r²SCAN": {"nearest_site_of_the_clean_cell_A": 1.11, "guest_to_neighbours_A": {"Si": [1.71], "Mo": [2.1, 2.11]}, "guest_Voronoi_volume_A3": 10.2, "largest_move_of_the_host_A": 0.59, "guest_Bader_charge_e": -0.96, "segregation_energy_eV": 0.16}}], "lowest_form": {"segregation_energy_eV": {"r²SCAN": -1.45, "PBEsol": -1.46, "RPBE": -1.4}, "agreement": "The methods agree on the sign. In r²SCAN, PBEsol and RPBE the boundary binds the guest. They span 0.06 eV, or 4% of the largest."}, "cohesion": {"method": "The cell is parted at the weakest cut that was found for the clean boundary (others may be as weak) by 13 Å of vacuum, with a dipole correction, and relaxed. The change in the work of separation is the guest's energy on the faces less that in its lowest form at the boundary (Rice and Wang's measure), so a positive one strengthens it and a negative one embrittles it. This is ideal brittle parting, with no plasticity, and it matters only as far as the guest gathers there. r²SCAN relaxed 4 of the potential's forms on the faces.", "lab_check": "Too few measurements could be compared to pass or fail our changes to cohesion in conducting compounds. r²SCAN had the right sign for 0 of 2 guests that mechanical tests find to strengthen NiAl's boundaries, or for 2 of 2 with the guest left where the cut finds it. No other compound was checked.", "with_the_guest_in_its_lowest_form_on_or_just_under_either_face": {"form": "added, 1.5 Å beyond the outermost plane of a face that ends in Mo and Si", "r²SCAN": {"guest_to_neighbours_A": {"Si": [1.64]}, "largest_move_of_the_host_A": 0.16, "guest_Bader_charge_e": -0.9, "change_in_work_function_eV": 0.11, "segregation_energy_eV": -6.15}, "change_in_work_of_separation_eV_per_guest": {"r²SCAN": -4.7, "PBEsol": -4.69, "RPBE": -4.74}, "at_this_coverage": {"r²SCAN": {"J_m2": -0.76, "percent_of_the_clean_work": -18.8}}, "agreement": "The methods agree on the sign. In r²SCAN, PBEsol and RPBE it lowers the work of separation of the boundary. They span 0.05 eV, or 1% of the largest."}, "with_the_guest_left_where_that_cut_finds_it": {"form": "added, 1.7 Å beyond the outermost plane of a face that ends in Mo and Si", "r²SCAN": {"guest_to_neighbours_A": {"Si": [1.64]}, "largest_move_of_the_host_A": 0.22, "guest_Bader_charge_e": -0.91, "change_in_work_function_eV": 0.21, "segregation_energy_eV": -6.03}, "change_in_work_of_separation_eV_per_guest": {"r²SCAN": -4.58, "PBEsol": -4.62, "RPBE": -4.68}, "at_this_coverage": {"r²SCAN": {"J_m2": -0.74, "percent_of_the_clean_work": -18.4}}, "agreement": "The methods agree on the sign. In r²SCAN, PBEsol and RPBE it lowers the work of this parting, which isn't the easiest. They span 0.10 eV, or 2% of the largest."}}, "structure": {"about": "The lowest form at the boundary, relaxed in r²SCAN, in Å, from the guest outwards. The boundary is normal to z.", "cell": [[8.004, 6.192, 0.0], [-8.004, 6.192, 0.0], [0.0, 0.0, 24.246]], "atoms": "F 0.00 0.00 0.00; Si -0.01 0.85 1.39; Mo -0.01 -1.42 -1.48; Si 1.71 0.89 -1.41; Si -1.72 0.89 -1.41; Si 1.67 -1.81 0.75; Si -1.68 -1.81 0.75; Mo 0.00 -1.25 2.78; Mo 1.64 2.53 0.74; Mo -1.66 2.53 0.74; Si -0.01 2.84 -1.27; Si 3.15 0.42 0.71; Si -3.17 0.42 0.71; Si 1.76 0.80 2.85; Si -1.77 0.80 2.85; Mo -0.01 1.19 -3.32; Mo 3.15 -1.26 -1.29; Mo -3.17 -1.26 -1.29; Si 1.58 -0.88 -3.34; Si -1.60 -0.88 -3.34; Mo -0.01 -3.76 0.71; Si 1.57 -3.35 -1.33; Si -1.59 -3.35 -1.33; Si -0.01 2.98 2.82; Mo 3.21 -1.27 2.78; Mo -3.22 -1.27 2.78; Si -0.01 -2.97 -3.39; Si 3.24 2.90 -1.31; Si -3.25 2.90 -1.31; Si -0.01 4.50 0.72; Si 1.59 -3.33 2.76; Si -1.60 -3.33 2.76; Mo 3.21 1.20 -3.35; Mo -3.23 1.20 -3.35; Si 1.59 3.26 -3.34; Mo -0.01 1.22 4.78; Si -1.61 3.26 -3.34; Si 4.80 0.78 -1.31; Si -4.81 0.78 -1.31; Si 1.59 -0.84 4.79; Si -1.60 -0.84 4.79; Si 4.78 -1.70 0.74; Si 3.21 2.90 2.76; Si -4.80 -1.70 0.74; Si -3.22 2.90 2.76; Mo 1.60 4.92 -1.31; Mo -1.62 4.92 -1.31; Si -0.01 -0.46 -5.38; Mo 4.79 2.43 0.73; Mo -4.80 2.43 0.73; Si 3.18 -2.94 -3.36; Si -3.20 -2.94 -3.36; Si -0.01 -5.42 -1.31; Si 4.81 0.80 2.75; Si -4.82 0.80 2.75; Si 0.00 -2.92 4.80; Si 1.60 1.62 -5.34; Si -1.62 1.62 -5.34; Mo 1.60 4.94 2.77; Mo -1.61 4.94 2.77; Si 4.79 -0.85 -3.33; Mo 3.21 1.22 4.80; Mo -3.22 1.22 4.80; Si -4.81 -0.85 -3.33; Si 1.61 3.28 4.81; Si -1.62 3.28 4.81; Si -0.01 -5.40 2.75; Mo 1.60 -2.52 -5.37; Mo -1.62 -2.52 -5.37; Si 3.19 -0.46 -5.38; Si -3.21 -0.46 -5.38; Si -0.01 5.34 -3.32; Si 6.40 0.41 0.72; Si -6.41 0.41 0.72; Si 3.19 -2.92 4.80; Si -3.20 -2.92 4.80; Mo -0.01 3.67 -5.35; Si 4.80 -0.83 4.78; Si 0.00 -0.43 6.82; Si -4.81 -0.83 4.78; Si -0.01 -4.58 -5.35; Si 1.59 1.64 6.79; Si -1.60 1.64 6.79; Si -0.01 5.37 4.78; Mo 3.19 3.68 -5.35; Mo -3.21 3.68 -5.35; Mo 6.39 1.18 -3.34; Mo -6.40 1.18 -3.34; Si 4.81 1.63 -5.36; Si -4.83 1.63 -5.36; Mo 1.59 -2.49 6.80; Mo -1.60 -2.49 6.80; Mo 1.59 -0.03 -7.37; Mo -1.61 -0.03 -7.37; Si 3.20 -0.44 6.82; Si -3.21 -0.44 6.82; Si -0.01 2.02 -7.38; Si -0.01 -2.09 -7.36; Mo 0.00 3.70 6.80; Mo 6.40 1.22 4.78; Mo -6.41 1.22 4.78; Si 0.00 -4.55 6.79; Si 3.19 2.02 -7.38; Si 3.19 -2.09 -7.36; Si -3.21 2.02 -7.38; Si -3.21 -2.09 -7.36; Si 6.39 -0.47 -5.37; Si -6.41 -0.47 -5.37; Mo 3.20 3.70 6.80; Mo -3.21 3.70 6.80; Si 4.81 1.65 6.80; Si -4.82 1.65 6.80; Si 1.59 4.11 -7.36; Si -1.61 4.11 -7.36; Si 1.59 -4.17 -7.39; Si -1.61 -4.17 -7.39; Mo 4.79 -0.03 -7.38; Mo -4.81 -0.03 -7.38; Mo 1.60 -0.01 8.82; Mo -1.60 -0.01 8.82; Si 0.00 -2.07 8.81; Si 0.00 2.04 8.83; Si 6.40 -0.44 6.82; Si -6.41 -0.44 6.82; Si -0.01 0.39 -9.39; Si 3.20 -2.07 8.81; Si -3.20 -2.07 8.81; Mo -0.01 6.16 -7.37; Si 3.20 2.04 8.83; Si -3.21 2.04 8.83; Si 1.59 -1.69 -9.39; Si -1.61 -1.69 -9.39; Mo 1.59 2.45 -9.39; Mo -1.62 2.45 -9.39; Si 1.60 4.12 8.81; Si -1.60 4.12 8.81; Si 1.59 -4.16 8.83; Si -1.60 -4.16 8.83; Si 3.19 0.39 -9.39; Si -3.21 0.39 -9.39; Mo 4.80 -0.01 8.82; Mo -4.81 -0.01 8.82; Mo -0.01 -3.75 -9.39; Si -0.01 4.50 -9.39; Si 4.79 -1.69 -9.39; Si -4.81 -1.69 -9.39; Mo 0.00 6.18 8.82; Mo 4.79 2.45 -9.39; Mo -4.82 2.45 -9.39; Si 0.00 0.40 10.83; Si 1.60 -1.68 10.83; Si -1.60 -1.68 10.83; Mo 1.60 2.46 10.83; Mo -1.60 2.46 10.83; Si 3.20 0.40 10.84; Si -3.21 0.40 10.83; Si 6.39 0.39 -9.39; Si -6.41 0.39 -9.39; Mo 0.00 -3.73 10.83; Mo -0.01 -1.26 -11.40; Si 1.59 0.76 -11.40; Si -1.61 0.76 -11.40; Si 0.00 4.51 10.83; Si -0.01 2.92 -11.40; Mo 3.19 -1.26 -11.40; Mo -3.21 -1.26 -11.40; Si 4.80 -1.68 10.83; Si 1.59 -3.27 -11.40; Si -1.61 -3.27 -11.40; Si -4.81 -1.68 10.83; Mo 4.80 2.46 10.83; Mo -4.80 2.46 10.83; Si 3.19 2.92 -11.40; Si -3.21 2.92 -11.40; Si 4.80 0.76 -11.40; Si -4.81 0.76 -11.40; Mo 1.59 4.93 -11.40; Mo -1.61 4.93 -11.40; Si 6.40 0.40 10.84; Si -6.41 0.40 10.84; Si -0.01 -5.43 -11.40"}, "run_times": ["relaxations with the learned potential PET-MAD, which propose the guest's sites, 4 runs (81 to 180 atoms): 161 to 284 s each on 16 vCPUs (AMD EPYC, Intel Xeon).", "r²SCAN relaxation, 37 runs (81 to 181 atoms): 83 to 1,599 s each on 8 vCPUs (AMD EPYC, Intel Xeon).", "r²SCAN single point, with a search for lower electronic states, in the DFT code, 5 runs (81 to 82 atoms): 350 to 1,269 s each on 8 vCPUs (AMD EPYC, Intel Xeon).", "PBEsol stresses of the perfect crystal, for its lattice, in the DFT code (3 atoms): 20 s on 16 vCPUs (AMD EPYC).", "PBEsol single point, with a search for lower electronic states, in the DFT code, 4 runs (81 to 82 atoms): 134 to 253 s each on 8 vCPUs (AMD EPYC).", "RPBE stresses of the perfect crystal, for its lattice, in the DFT code (3 atoms): 19 s on 16 vCPUs (AMD EPYC).", "RPBE single point, with a search for lower electronic states, in the DFT code, 4 runs (81 to 82 atoms): 151 to 245 s each on 8 vCPUs (AMD EPYC).", "r²SCAN single point, with a search for lower electronic states, in the DFT code, 6 runs (180 to 181 atoms): 767 to 3,167 s each on 16 vCPUs (AMD EPYC, Intel Xeon).", "PBEsol single point, with a search for lower electronic states, in the DFT code, 2 runs (180 to 181 atoms): 325 to 344 s each on 16 vCPUs (AMD EPYC).", "RPBE single point, with a search for lower electronic states, in the DFT code (181 atoms): 470 s on 16 vCPUs (AMD EPYC).", "RPBE single point, with a search for lower electronic states, in the DFT code, 6 runs (180 to 433 atoms): 26 to 42 s each on one H100.", "r²SCAN relaxation, 7 runs (180 to 433 atoms): 14 to 38 s each on one H100.", "r²SCAN single point, with a search for lower electronic states, in the DFT code, 6 runs (180 to 433 atoms): 63 to 155 s each on one H100.", "PBEsol single point, with a search for lower electronic states, in the DFT code, 5 runs (180 to 433 atoms): 28 to 42 s each on one H100.", "rev-vdW-DF2 stresses of the perfect crystal, for its lattice, in the DFT code (3 atoms): 36 s on 16 vCPUs (Intel Xeon).", "rev-vdW-DF2 single point, with a search for lower electronic states, in the DFT code, 2 runs (81 to 82 atoms): 183 to 249 s each on 8 vCPUs (AMD EPYC, Intel Xeon).", "rev-vdW-DF2 single point, with a search for lower electronic states, in the DFT code, 2 runs (432 to 433 atoms): 29 to 45 s each on one H100."]}